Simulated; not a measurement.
{"formula": "BaPdSi3", "space_group": "I4mm", "property": "phonon spectrum", "method": {"name": "harmonic phonons by finite displacements in r²SCAN", "program": "The DFT code for the forces and phonopy 4.13 for the interpolation, with our own scripts for the force constants and sums", "known_error": "In our tests on crystals that r²SCAN makes metals without moments, the entropy at 298 K was typically 2% from the measured one and at worst 13% too low (13 crystals), the highest optical frequency at Γ, without any longitudinal shift, typically 4% and at worst 14% (14), and the zone's boundary wasn't tested."}, "notes": ["The force constants are from frozen waves at 10 distinct wavevectors, on a superlattice that is at least 12 Å across.", "The electrons are smeared by 0.15 eV, which weakens any anomaly that comes from the Fermi surface.", "The sums over the modes are given whether or not the crystal survives to each temperature, and leave out anharmonicity, thermal expansion and the electrons' part.", "The k-points can move a metal's low modes far: in our tests a denser mesh raised one by half in one metal, and made a large imaginary one real in another.", "An instability that the Fermi surface causes between the calculated wavevectors could be missed, as could a weak one to a uniform strain.", "The Debye temperature is that of a Debye spectrum with the same mean frequency, and can lie far from the usual one, which rests on the sound waves.", "The dispersion's lines are in the reciprocal axes of the conventional cell, and run from Γ up to the wave that doubles the primitive cell. A point with * is interpolated, which is least sure for the lowest branches, and can make a real mode imaginary.", "Wavevectors q are in the reciprocal axes of the conventional cell."], "values": {"has_imaginary_modes": false, "highest_frequency_cm-1": 336, "optical_frequencies_at_gamma_cm-1": [122, 122, 129, 156, 156, 194, 243, 243, 261, 270, 270, 336], "frequencies_at_zone_boundary_cm-1": {"q = (1/2, 0, 1/2)": [86, 89, 90, 104, 112, 134, 140, 183, 217, 222, 242, 271, 280, 292, 298], "q = (0, 0, 1)": [87, 87, 98, 98, 106, 114, 140, 140, 216, 240, 240, 258, 270, 270, 316], "q = (1/2, 1/2, 0)": [90, 96, 108, 113, 134, 142, 156, 179, 235, 239, 260, 262, 276, 279, 324]}, "dispersion_cm-1": {"(ζ, 0, 0)": {"ζ = 0": [0, 0, 0, 122, 122, 129, 156, 156, 194, 243, 243, 261, 270, 270, 336], "ζ = 1/4*": [51, 61, 86, 113, 116, 117, 153, 168, 205, 232, 246, 270, 275, 281, 321], "ζ = 1/2": [80, 89, 97, 106, 112, 134, 140, 184, 219, 224, 240, 271, 282, 294, 297], "ζ = 3/4*": [72, 90, 93, 101, 122, 131, 138, 160, 217, 232, 246, 270, 271, 282, 304], "ζ = 1": [87, 87, 98, 98, 106, 114, 140, 140, 216, 240, 240, 258, 270, 270, 316]}, "(ζ, ζ, 0)": {"ζ = 0": [0, 0, 0, 122, 122, 129, 156, 156, 194, 243, 243, 261, 270, 270, 336], "ζ = 1/8*": [35, 43, 65, 115, 123, 123, 157, 159, 201, 242, 243, 268, 272, 275, 328], "ζ = 1/4": [65, 81, 101, 108, 114, 127, 159, 165, 211, 241, 245, 270, 280, 289, 311], "ζ = 3/8*": [88, 89, 100, 115, 131, 133, 164, 170, 227, 238, 254, 266, 281, 287, 315], "ζ = 1/2": [90, 96, 108, 113, 134, 142, 156, 179, 235, 239, 260, 262, 276, 279, 324]}, "(0, 0, ζ)": {"ζ = 0": [0, 0, 0, 122, 122, 129, 156, 156, 194, 243, 243, 261, 270, 270, 336], "ζ = 1/4*": [27, 27, 37, 121, 121, 129, 155, 155, 196, 244, 244, 261, 270, 270, 334], "ζ = 1/2": [52, 52, 69, 115, 115, 126, 150, 150, 202, 243, 243, 260, 270, 270, 329], "ζ = 3/4*": [73, 73, 94, 107, 107, 120, 144, 144, 211, 241, 241, 259, 270, 270, 321], "ζ = 1": [87, 87, 98, 98, 106, 114, 140, 140, 216, 240, 240, 258, 270, 270, 316]}}, "density_of_states": {"bin_width_cm-1": 20, "percent_of_modes": [0, 0, 1, 4, 12, 12, 10, 7, 5, 1, 4, 8, 8, 13, 8, 5, 1]}, "mean_frequency_cm-1": 185, "mean_frequency_by_element_cm-1": {"Ba": 108, "Pd": 131, "Si": 228}, "debye_temperature_of_the_mean_frequency_K": 354, "widest_gap_cm-1": 10, "branch_groups": [{"branches": 8, "range_cm-1": [0, 184], "kinetic_energy_percent": {"Ba": 36, "Pd": 33, "Si": 31}}, {"branches": 7, "range_cm-1": [194, 336], "kinetic_energy_percent": {"Si": 93}}], "zero_point_energy_meV_per_atom": 34.4, "vibrational_free_energy_meV_per_atom": {"50 K": 34, "100 K": 31, "200 K": 13, "298 K": -14, "600 K": -142, "1000 K": -370}, "vibrational_entropy_J_per_K_mol_atoms": {"50 K": 2.8, "100 K": 9.9, "200 K": 22.6, "298 K": 31.5, "600 K": 48.2, "1000 K": 60.8}, "isochoric_heat_capacity_J_per_K_mol_atoms": {"50 K": 6.3, "100 K": 14.5, "200 K": 21.2, "298 K": 23.1, "600 K": 24.5, "1000 K": 24.8}, "isochoric_specific_heat_at_298_K_J_per_g_K": 0.352, "mean_on_site_force_constant_N_per_m": {"Ba": 106, "Pd": 125, "Si": 93}, "rms_displacement_along_one_axis_at_298_K_Å": {"Ba": 0.081, "Pd": 0.079, "Si": 0.094}, "rms_displacement_along_one_axis_at_0_K_Å": {"Ba": 0.036, "Pd": 0.037, "Si": 0.055}, "rms_displacement_by_axis_at_298_K_Å": {"Ba": {"c": 0.082, "perpendicular to c": 0.08}, "Pd": {"c": 0.084, "perpendicular to c": 0.077}, "Si": {"c": 0.088, "perpendicular to c": 0.097}}}, "measured": ["Measured: Debye temperature 344 K (polycrystal, calorimetric, low-temperature heat capacity)."], "structure": {"cell": {"a": 4.408, "c": 10.272}, "sites": [["Ba", "2a", 0, 0, 0], ["Pd", "2a", 0, 0, 0.3532], ["Si", "2a", 0, 0, 0.6144], ["Si", "4b", 0, 0.5, 0.2455]], "relaxed_in": "r²SCAN", "starting_structure": "a calculated one from the Materials Project"}, "ground_state": {"method": "r²SCAN", "program": "dft", "energy_above_hull_meV_per_atom": 28, "magnetic_order": "none"}, "notes_on_the_results": {"notes": ["The zone's boundary is listed only where a wave doubles the cell. The softest mode there has 48% of its kinetic energy on Ba, 26% on Pd and 26% on Si."]}, "run_times": {"this_property": ["r²SCAN single point (5 atoms, 1,024 k-points): 14 s on 4 vCPUs (AMD EPYC).", "r²SCAN single point, 58 runs: from 13 s (5 atoms, 1,024 k-points) to 57 s (20 atoms, 256 k-points) on 16 vCPUs, summing to 34 min.", "phonopy, phonon spectrum and thermal properties from given force constants (5 atoms): 2 s on 4 vCPUs (Intel Xeon).", "phonopy, phonon density of states from given force constants (5 atoms): 1 s on 4 vCPUs (Intel Xeon).", "phonopy, phonon dispersion from given force constants (5 atoms): 1 s on 4 vCPUs (Intel Xeon).", "Together these used 9.0 vCPU-hours."]}}